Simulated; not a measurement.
{"formula": "Gd2Ti2O7", "space_group": "Cmc2_1", "property": "Bader charges", "method": {"name": "r²SCAN, with Bader's analysis of the density", "program": "our DFT code", "known_error": "In our tests on over 100 crystals, our DFT code's and VASP's mean charges of an element differed by 0.01 e in the median, and by about 0.3 e at most, in perchlorates, where our DFT code's match a calculation with all the electrons."}, "notes": ["Sites are numbered by element in the order of the structure's list, and are given only where an element's atoms differ by 0.05 e or more.", "A Bader charge is not an oxidation state: in a salt it's usually smaller, and in an alloy it also counts how the atoms share the space.", "Our own script averages the atoms' charges, and gives any maximum of the density on a bond between two like atoms of a non-metal or metalloid to those atoms.", "The remaining notes are on the crystal's structure and ground state.", "In a wide-gap oxide of Ti, V, Nb, Ta, Mo or W, the gap in r²SCAN is typically 0 to 15% below the measured edge of absorption, by our tests.", "r²SCAN can choose the wrong magnetic order, or give one to a crystal that really has none."], "caution": "The crystal's structure or ground state is in some doubt; see the notes after the results.", "values": {"mean_charges_e": {"Gd": 2.21, "Ti": 2.29, "O": -1.29}, "charges_of_unlike_sites_e": {"Gd1": 2.19, "Gd2": 2.24, "O1": -1.32, "O2": -1.29, "O3": -1.3, "O4": -1.24, "O5": -1.2, "O6": -1.32, "O7": -1.35}, "mean_basin_volumes_Å3": {"Gd": 14.4, "Ti": 7.0, "O": 12.8}}, "structure": {"cell": {"a": 3.755, "b": 25.129, "c": 5.617}, "sites": [["Gd", "4a", 0, 0.0476, 0], ["Gd", "4a", 0, 0.2049, 0.4392], ["Ti", "4a", 0, 0.3374, 0.495], ["Ti", "4a", 0, 0.4346, 0.0245], ["O", "4a", 0, 0.0474, 0.5781], ["O", "4a", 0, 0.149, 0.0568], ["O", "4a", 0, 0.2776, 0.7018], ["O", "4a", 0, 0.2983, 0.2292], ["O", "4a", 0, 0.3731, 0.8814], ["O", "4a", 0, 0.4107, 0.3606], ["O", "4a", 0, 0.4814, 0.7585]], "relaxed_in": "r²SCAN", "starting_structure": "a guess, made by putting other elements into another crystal's structure, and relaxing or resizing it with learned potentials"}, "ground_state": {"method": "r²SCAN", "program": "our DFT code", "energy_above_hull_meV_per_atom": 30, "magnetic_order": "ferrimagnetic", "kind_of_order_is_decided_in_this_method": false}, "notes_on_the_results": {"notes": ["The remaining notes are on the crystal's structure and ground state.", "The crystal lies 30 meV per atom above another structure of this formula, one from the Materials Project in space group Fd-3m.", "The magnetic order is undecided, since the lowest states are too close to rank with confidence.", "The gap depends on the order: in r²SCAN and on the same k-points, another state, with opposed spins and no net moment, has a gap that is 0.11 eV wider."]}, "run_times": {"this_property": ["Our DFT code, r²SCAN single point with Bader charges (22 atoms, 160 k-points, spin-polarised): 1.9 min on 16 vCPUs (AMD EPYC)."]}}